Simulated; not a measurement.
{"formula": "CuSi2P3", "space_group": "Cc", "property": "point defect", "of": {"defect": "Cu on Si's site", "site": ["Si", "4a", 0.0054, 0.249, 0.497]}, "method": {"name": "r²SCAN supercell at one k-point, searched from several starting structures in PBEsol, corrected for its size, and set against HSE06's band edges", "program": "VASP 6.6.1, with our DFT code for the band edges and the permittivity, and pydefect 0.10.1 for the correction", "known_error": "This sort of defect wasn't checked systematically, but donors' levels deeper than 0.1 eV were 0.4 eV from measured ones on average, and anion vacancies' 0.6 eV; formation energies were 0.5 eV off for Schottky and Frenkel pairs, nearly all in halides, and a like calculation of neutral oxygen vacancies was 0.8 eV off."}, "caution": "Some of these results are doubtful; see the notes after them.", "structure": {"cell": {"a": 6.383, "b": 11.104, "c": 6.389, "beta": 109.06}, "sites": [["Cu", "4a", 0, 0.0859, 0], ["Si", "4a", 0.0054, 0.249, 0.497], ["Si", "4a", 0.4834, 0.0824, 0.4958], ["P", "4a", 0.1176, 0.0832, 0.3729], ["P", "4a", 0.1245, 0.2526, 0.8769], ["P", "4a", 0.1267, 0.4183, 0.374]], "relaxed_in": "r²SCAN", "starting_structure": "a calculated one from the Alexandria database"}, "values": {"host_band_gap_eV": 0.98, "stable_charges": [0, -1, -2, -3], "further_charges_may_be_stable": true, "transition_levels": [{"charges": "0/-1", "above_valence_band_eV": 0.05, "below_conduction_band_eV": 0.93, "kind": "shallow acceptor"}, {"charges": "-1/-2", "above_valence_band_eV": 0.51, "below_conduction_band_eV": 0.47}, {"charges": "-2/-3", "above_valence_band_eV": 0.88, "below_conduction_band_eV": 0.1}], "formation_energy_with_fermi_level_at_valence_band_top_eV": {"0": 1.8, "-1": 1.85, "-2": 2.36, "-3": 3.24}, "formation_energy_with_fermi_level_in_mid_gap_eV": 1.36, "growth_for_these_energies": {"favours_the_defect": "most", "chemical_potentials_from_elements_at_0_K_eV": {"Cu": -0.08, "Si": -0.46}, "in_equilibrium_with": ["solid Cu₂P from Alexandria", "solid CuP₂ from the Materials Project"]}, "opposite_growth": {"chemical_potentials_from_elements_at_0_K_eV": {"Cu": -0.56, "Si": 0.0}, "in_equilibrium_with": ["solid SiP from the Materials Project"], "adds_to_formation_energy_eV": 0.94}, "unpaired_electrons": {"-1": 0, "-2": 1, "-3": 0}}, "ground_state": {"method": "r²SCAN", "program": "our DFT code", "energy_above_hull_meV_per_atom": 0, "magnetic_order": "none"}, "notes_on_the_results": {"notes": ["Charges from −1 to −3 were calculated, in a supercell of 48 atoms whose images lie 9.8 Å apart. There, at one mean-value k-point, away from Γ, VASP relaxed nine defect structures with PBEsol, and then, with r²SCAN, the best at each charge that the defect held. A relaxation stops, often at its first step in the second functional, once it is predicted to gain under 4 meV more in the first or 8 meV in the second, and that gain is counted. One that runs out of steps may have up to 50 meV left. The size correction (after Kumagai and Oba) uses a static permittivity of 12.4 to 13.1 by axis, from our DFT code's perturbation theory with r²SCAN. That functional gives this crystal a direct gap of only 0.52 eV, so the permittivity is a rough one, from a coarse k-mesh that avoids the points of high symmetry. Of two sites it is on the one that is lowest at a charge of −3, by 0.06 eV in PBEsol. Its other charges were started only there, and on another site its levels may differ.", "Aligned by the mean electrostatic potential, HSE06's valence-band top lies 0.39 eV below r²SCAN's, and its conduction-band bottom 0.06 eV above r²SCAN's, whose gap is 0.52 eV with the supercell's settings. Unless it is said below, a deep level stays put while those edges move, so its depth changes by that edge's shift.", "The level (0/−1) is shallow: no supercell had that charge, and a hydrogen-like model with a calculated band mass of 0.55 free-electron masses binds it by roughly 0.046 eV. At a charge of −1 and −2 the hole has a wide orbital made of the band's own states, so that hole's energy is counted from the valence-band top, and moves with it from r²SCAN to HSE06.", "At a charge of −3, it has 4 P at 2.24 to 2.27 Å, where Si had 4 P at 2.21 to 2.30 Å. At a charge of −2, with one unpaired electron and 44% of the atoms' spin on one P and three Cu, it has 4 P at 2.22 to 2.27 Å, where Si had 4 P at 2.21 to 2.30 Å. At a charge of −1, it has 4 P at 2.21 to 2.27 Å, where Si had 4 P at 2.21 to 2.30 Å.", "The following capture's numbers are only for information, and aren't settled, since a carrier has a wide orbital, which so small a cell confines. At a charge of −2 the defect can capture a hole from the valence-band top, which frees 0.51 eV. The atoms then move, by 0.5 amu^½ Å in mass-weighted distance, and give 0.04 eV to phonons, so the emission peaks at 0.47 eV. They relax too little within the cell for the phonons' energy to be told from noise, but by a classical estimate the band is 0.10 eV wide at half its height at 300 K. As it came, that energy is 40 meV, for a Huang–Rhys factor of 0.9, which is only for information. The two states' parabolas cross 1.6 eV up, which is the classical barrier to capture without light. Any error in HSE06's gap passes into these energies.", "Where Cu has a partly filled d or f shell, its levels are less sure, since r²SCAN misplaces such a shell. No run was made at a charge of 0, so a deeper state there isn't ruled out. No run was made at a positive charge, since the search stops where PBEsol shows no level of the defect's own for more holes, so such a state isn't ruled out. That near the conduction-band bottom, and at so high a charge, (−2/−3) may not lie in the gap at all, given the error of the correction for the cell's size.", "The size correction reaches 1.6 eV, so the energy at a charge of −3 is less sure. Each charge's spin was chosen at a k-point that splits degenerate levels, and in PBEsol unless another came close there, so a higher one may be the true one. Only the nearest neighbours are listed, so longer bonds may be left out.", "The remaining notes are on the crystal's structure and ground state.", "At its size, the gap in r²SCAN is typically 20 to 40% too narrow, by our tests, and can be under half the real one."]}, "run_times": {"this_property": ["Our DFT code, r²SCAN single point (12 atoms, 36 k-points): 8 s on 4 vCPUs (AMD EPYC).", "Our DFT code, HSE06 single point with band energies (12 atoms, 80 k-points, bands at 4 k-points): 1.9 min on 16 vCPUs (AMD EPYC).", "Our DFT code, r²SCAN single point with band energies (12 atoms, 100 k-points, bands at 4 k-points): 13 s on 4 vCPUs (AMD EPYC).", "Our DFT code, r²SCAN DFPT permittivity and Born charges with their ground state (12 atoms, 36 k-points): 66 s on 16 vCPUs (AMD EPYC).", "Our DFT code, r²SCAN DFPT Γ-point phonons with their ground state (12 atoms, 36 k-points): 7.7 min on 16 vCPUs (AMD EPYC).", "pydefect, finite-size charge corrections, 14 runs: 2 to 3 s each on 4 vCPUs (AMD EPYC), summing to 32 s.", "Its runs, timed or not, include those on the perfect crystal, and any on an element, but not those behind its hull of competing phases."]}}